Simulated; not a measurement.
{"formula": "Sc2PtSn", "space_group": "P2_1/m", "property": "orbital make-up of the electronic states", "method": {"name": "r²SCAN, with Löwdin's projections of the states", "program": "our DFT code", "known_error": "In our tests on 61 crystals, our DFT code and VASP agreed within 0.05 eV on a centre and 1 point on a share nine times in ten, but another choice of orbitals often changes a share by 10 to 60% of itself, and typically moves a centre by 0.1 eV, or by 0.3 for an early metal's d and 0.7 for a metal's p."}, "notes": ["Our DFT code projects the states on free atoms' orbitals, made orthogonal by Löwdin's method, and our own script averages over energy, so counts and shares are approximate.", "A shell's centre is the mean energy of the middle 80% of its filled states, over all its element's atoms, and its marks are the means around their 10% and 90% points. Its count includes its share of the bonds, so a formally empty shell has one too.", "Energies are from the Fermi level, and states are counted down to −12 eV, or −17 for Sc 3d, Sn 5s and Sn 5p. A shell may have gaps between its marks, so its centre is a mean and needn't be a level. Weight in a distant band can pull a mark far out, and the centre too.", "Densities of states are of both spins, and are converged to about 5%, except beside narrow peaks and in dips. Those at the Fermi level are averaged over about 0.1 eV, so beside a steep edge they take in its tail.", "The rest of the states lies in shells that aren't named, such as most elements' outer s, or in no orbital, as between the atoms. Most metals' empty p shells aren't projected on, so their neighbours' counts and shares take in part of that weight.", "The d shell of Sc is wide enough to take in part of the neighbours' states, so its weight in the filled states and at the Fermi level can be too high.", "These states are calculated without spin–orbit coupling, which would split Pt 5d and Sn 5p."], "structure": {"cell": {"a": 5.722, "b": 4.416, "c": 7.112, "beta": 112.17}, "sites": [["Sc", "2e", 0.1679, 0.25, 0.4371], ["Sc", "2e", 0.2564, 0.25, 0.9181], ["Pt", "2e", 0.6489, 0.25, 0.3085], ["Sn", "2e", 0.6956, 0.25, 0.7718]], "relaxed_in": "r²SCAN", "starting_structure": "a calculated one from the Alexandria database"}, "values": {"filled_shells": {"Sc 3d": {"electrons_per_atom": 1.8, "centre_eV": -2.32, "lower_mark_eV": -5.2, "upper_mark_eV": -0.6}, "Pt 5d": {"electrons_per_atom": 8.9, "centre_eV": -3.92, "lower_mark_eV": -4.7, "upper_mark_eV": -2.8}, "Sn 5s": {"electrons_per_atom": 1.5, "centre_eV": -7.9, "lower_mark_eV": -9.2, "upper_mark_eV": -3.4}, "Sn 5p": {"electrons_per_atom": 3.4, "centre_eV": -2.75, "lower_mark_eV": -5.3, "upper_mark_eV": -0.8}}, "states_at_the_fermi_level_per_eV_per_atom": 0.19, "mean_states_per_eV_per_atom_in_ranges_from_the_fermi_level": {"−1.5 to 0 eV": 0.55, "−0.3 to 0 eV": 0.19, "0 to 0.3 eV": 0.25, "0 to 1.5 eV": 0.91}, "shares_at_the_fermi_level_percent": {"Sc 3d": 70, "Sn 5p": 8, "Pt 5d": 7, "Sn 5s": 1, "the rest": 15}, "states_at_the_fermi_level_per_eV_per_atom_of_its_element": {"Sc 3d": 0.26, "Pt 5d": 0.051, "Sn 5s": 0.005, "Sn 5p": 0.061}}, "ground_state": {"method": "r²SCAN", "program": "our DFT code", "energy_above_hull_meV_per_atom": 0, "magnetic_order": "none"}, "notes_on_the_results": {"notes": ["Within 1.5 eV of the Fermi level the density of states, per eV and atom and averaged over about 0.1 eV, is highest (1.26) at +0.50 eV. Within 1.5 eV of the Fermi level it is lowest (0.17) at −0.10 eV."]}, "run_times": {"this_property": ["Our DFT code, r²SCAN single point with density of states (8 atoms, 336 k-points, 1,950-point k-mesh for the density of states): 37 s on 16 vCPUs (AMD EPYC)."]}}